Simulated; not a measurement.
{"formula": "InAs", "space_group": "F-43m", "property": "point defect", "of": {"defect": "interstitial Cl"}, "method": {"name": "r²SCAN+rVV10 supercell at one k-point, searched from several starting structures in PBEsol, corrected for its size, and set against HSE06's band edges, with the energies of the states that are stable or nearly so from a larger supercell of 128 atoms", "program": "VASP 6.6.1, with our DFT code for the band edges and the permittivity, and pydefect 0.10.1 for the correction", "known_error": "This sort of defect wasn't checked systematically, but donors' levels deeper than 0.1 eV were 0.4 eV from measured ones on average, and anion vacancies' 0.6 eV; formation energies were 0.5 eV off for Schottky and Frenkel pairs, nearly all in halides, and a like calculation of neutral oxygen vacancies was 0.8 eV off; those tests had no larger supercell. This method failed a later check on impurities in Ge, which was that check's only host with a gap under 1 eV. It missed 7 of 21 measured levels, and we allowed at most a fifth. With each missed one put at a band edge, it was off by 24% of the gap on average, and a guess of mid-gap by 23%. That leaves out 9 more, which it hadn't settled or hadn't been run for."}, "notes": ["Charges from +1 to −1 were calculated, in a supercell of 54 atoms whose images lie 12.9 Å apart. There, at one mean-value k-point, away from Γ, VASP relaxed eleven defect structures with PBEsol, and then, with r²SCAN+rVV10, the best at each charge that the defect held. A relaxation stops, often at its first step in the second functional, once it is predicted to gain under 4 meV more in the first or 8 meV in the second, and that gain is counted. One that runs out of steps may have up to 50 meV left. The size correction (after Kumagai and Oba) uses a static permittivity of 14.9, from our DFT code's perturbation theory with r²SCAN. That functional gives this crystal a direct gap of only 0.15 eV, so the permittivity is a rough one, from a coarse k-mesh that avoids the points of high symmetry.", "Cl₂ is taken as no richer than at 1000 K and 1 bar, and all else is at 0 K."], "caution": "Some of these results are doubtful; see the notes after them.", "values": {"host_band_gap_eV": 0.43, "stable_charges": [1, 0], "transition_levels": [{"charges": "+1/0", "above_valence_band_eV": 0.42, "below_conduction_band_eV": 0.0, "kind": "shallow donor"}], "formation_energy_with_fermi_level_at_valence_band_top_eV": {"+1": 1.87, "0": 2.29, "-1": 3.16}, "formation_energy_with_fermi_level_in_mid_gap_eV": 2.08, "growth_for_these_energies": {"favours_the_defect": "most", "chemical_potentials_from_elements_at_0_K_eV": {"Cl": -1.71}, "in_equilibrium_with": ["elemental As", "solid InCl₃ (structure by analogy)"]}}, "structure": {"cell": {"a": 6.082}, "sites": [["In", "4a", 0, 0, 0], ["As", "4c", 0.25, 0.25, 0.25]], "relaxed_in": "r²SCAN+rVV10", "starting_structure": "a measured one from the Crystallography Open Database"}, "ground_state": {"method": "r²SCAN+rVV10", "program": "our DFT code", "energy_above_hull_meV_per_atom": 0, "magnetic_order": "none"}, "notes_on_the_results": {"notes": ["Aligned by the mean electrostatic potential, HSE06's valence-band top lies 0.14 eV below r²SCAN+rVV10's, and its conduction-band bottom 0.16 eV above r²SCAN+rVV10's, whose gap is 0.13 eV with the supercell's settings. Unless it is said below, a deep level stays put while those edges move, so its depth changes by that edge's shift.", "With r²SCAN+rVV10, VASP also relaxed the states that are stable or nearly so in a larger supercell, of 128 atoms whose images lie 17.2 Å apart, and corrected them likewise. That changed their energies by +0.31 eV at +1. The results include those changes, while the structures and any other state's energy are the first cell's. Counting from the valence-band top, the first cell alone gave (+1/0) shallow, under 0.01 eV from the conduction-band bottom by a hydrogen-like model. A still larger cell might move the formation energy by up to as much again, either way.", "The level (+1/0) is shallow: no deeper state of its electron was found by a search that began in PBEsol, and a hydrogen-like model with a calculated band mass of 0.046 free-electron masses binds it by under 0.01 eV. No negative state was found to be stable in the gap (though the crossing (+1/−1) lies only 0.22 eV inside the conduction band).", "At a charge of +1, it has 1 In at 2.48 Å and 1 As at 2.65 Å, and one As atom has moved 1.2 Å away from it.", "At a charge of −1 it or the atoms near it can rearrange, but the best such structure that was found misses being stable by 0.44 eV where it comes nearest: it has 4 In at 2.64 to 2.68 Å and 6 As at 3.15 Å.", "From its element at 0 K, whatever else that would form, it costs 1.71 eV less.", "Only its likeliest places were calculated, so a lower one may have been missed. With so narrow a gap in r²SCAN the bands are far from parabolic, so the band mass is rough, and so is a shallow level's depth. Only the nearest neighbours are listed, so longer bonds may be left out.", "The functionals r²SCAN+rVV10, HSE06 and DD-RSH-CAM agree that this defect can turn positive (a donor level), and that it is stable at a charge of +1 and 0. A level counts here however deep it is, and needn't dope the crystal. The one level that can be compared is (+1/0): r²SCAN+rVV10, HSE06 and DD-RSH-CAM make it shallow by the same hydrogen-like model, and differ by 2% of the gap. These results aren't independent: each hybrid starts from r²SCAN+rVV10's structures and spins and tries no other charge, and r²SCAN+rVV10 takes HSE06's band edges.", "Across a series of dopants between the atoms in this crystal, r²SCAN+rVV10 and HSE06 only partly agree on the trend of the levels that both give as values. Among 6 dopants, 15 pairs of those levels have the same charges and lie at least 5% of the gap apart in some functional, and both put 11 of these pairs in the same order. That leaves out any level that one of them doesn't settle, on which they may agree less. On whether a dopant can turn positive, negative, both or neither anywhere in the gap, they agree for 11 of the 11 whose stable charges both give. DD-RSH-CAM has too few of those levels to be compared.", "The remaining notes are on the crystal's structure and ground state.", "In r²SCAN+rVV10, a gap as narrow as this crystal's is often half the real one, or less."]}, "run_times": {"this_property": ["Our DFT code, r²SCAN single point, 2 runs (2 atoms): 2 s (6×6×6 k-mesh) and 6 s (9×9×9 k-mesh) on 4 vCPUs (AMD EPYC 9R45).", "Our DFT code, r²SCAN single point with band energies, 4 runs (2 atoms, 7×7×7 k-mesh): from 3 s (bands at 2 k-points) to 5 s (bands at 4 k-points) on 4 vCPUs, summing to 16 s.", "Our DFT code, HSE06 single point with band energies, 2 runs (2 atoms, 7×7×7 k-mesh): 5 s (bands at 1 k-point) and 17 s (bands at 2 k-points) on 16 vCPUs (AMD EPYC).", "Our DFT code, r²SCAN DFPT permittivity and Born charges with their ground state (2 atoms, 5×5×5 k-mesh): 16 s on 4 vCPUs (Intel Xeon Platinum 8488C).", "Our DFT code, r²SCAN DFPT Γ-point phonons with their ground state (2 atoms, 5×5×5 k-mesh): 31 s on 4 vCPUs (Intel Xeon Platinum 8259CL).", "pydefect, finite-size charge corrections, 12 runs: 2 to 3 s each on 4 vCPUs, summing to 27 s.", "Its runs, timed or not, include those on the perfect crystal, and any on an element, but not those behind its hull of competing phases."]}}